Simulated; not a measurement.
{"formula": "CdZn3S4", "space_group": "P-43m", "property": "surface energy and band edges", "of": {"face": "(1 1 0)", "terminations": ["CdZnS2, with S at 1.85 Å beneath it as cut", "S, with 2 Zn at 0.10 Å beneath it as cut"]}, "method": {"name": "r²SCAN on a slab, with HSE06 for the band edges that are marked so", "program": "dft", "known_error": "In our tests on ten faces, ionisation energies were on average 0.4 eV off in HSE06 and 0.8 in r²SCAN, and up to 1.1 and 1.7 too low (MgO), and seven faces' affinities 0.3 and 0.4 eV off on average, and up to 0.9 and 1.2; the surface energy is untested."}, "notes": ["The cut breaks 7.0 Zn–S (2.35 Å) and 2.3 Cd–S (2.51 Å) bonds per nm², for the two new faces together.", "The slab's two sides differ, so its energy and stress are their means, and any pair of numbers is in the order of the terminations.", "The slab is bare and stoichiometric. A learned potential (PET-OMat) chose its cut and starting positions, from which r²SCAN relaxed it, with its middle held. A reconstruction may have been missed.", "The remaining notes are on the crystal's structure and ground state.", "The gap in r²SCAN is typically 20 to 30% too narrow, by our tests."], "structure": {"cell": {"a": 5.511}, "sites": [["Cd", "1a", 0, 0, 0], ["Zn", "3c", 0, 0.5, 0.5], ["S", "4e", 0.2625, 0.2625, 0.2625]], "relaxed_in": "r²SCAN", "starting_structure": "a calculated one from the Materials Project", "slab": {"atoms": 40, "thickness_A": 19.5, "surface_cell": {"a": 5.51, "b": 7.79, "gamma": 90.0}}}, "values": {"mean_surface_energy_J_per_m2": 0.51, "ionisation_energy_eV": [6.21, 6.38], "electron_affinity_eV": [3.91, 4.09], "ionisation_energy_hse06_eV": [6.63, 6.8], "electron_affinity_hse06_eV": [3.69, 3.86], "mean_tensile_surface_stress_averaged_over_directions_N_per_m": 0.2, "outer_atoms_move_out_from_slab_middle_A": [{"S": 0.1, "Cd": -0.36, "Zn": -0.48}, {"S": 0.14}]}, "ground_state": {"method": "r²SCAN", "program": "dft", "energy_above_hull_meV_per_atom": 18, "magnetic_order": "none"}, "run_times": {"this_property": ["The learned potential PET-OMat, first guess at the structure, which DFT may not use (8 atoms): 10 s on 4 vCPUs (AMD EPYC).", "The learned potential PET-OMat, screening and relaxations of candidate slabs, 3 runs (at most 128 atoms): from 41 s (1 face) to 4.1 min (9 faces) on 16 vCPUs (AMD EPYC), summing to 6.0 min.", "r²SCAN single point, 5 runs (cell with vacuum): from 17 s (40 atoms, 8 k-points) to 47 s (64 atoms, 8 k-points) on 16 vCPUs (AMD EPYC), summing to 2.5 min.", "r²SCAN single point, 9 runs: from 9 s (8 atoms, 80 k-points) to 42 s (24 atoms, 12 k-points, cell with vacuum) on 4 vCPUs (AMD EPYC), summing to 3.4 min.", "r²SCAN relaxation in a fixed cell, 6 runs (cell with vacuum): from 8 s (24 atoms, 9 k-points, 4 steps) to 51 s (64 atoms, 6 k-points, 4 steps) on 16 vCPUs (AMD EPYC), summing to 2.4 min.", "r²SCAN single point with band energies, 3 runs (cell with vacuum): from 26 s (32 atoms, 16 k-points, bands at 20 k-points) to 2.1 min (64 atoms, 8 k-points, bands at 22 k-points) on 16 vCPUs (AMD EPYC), summing to 3.4 min.", "r²SCAN single point with band energies (8 atoms, 54 k-points, bands at 1 k-point): 7 s on 4 vCPUs (AMD EPYC).", "HSE06 single point with band energies (8 atoms, 54 k-points, bands at 1 k-point): 24 s on 16 vCPUs (AMD EPYC).", "HSE06 single point, 3 runs (cell with vacuum): from 2.3 min (24 atoms, 9 k-points) to 5.0 min (40 atoms, 3 k-points) on 16 vCPUs (AMD EPYC), summing to 11 min.", "Together these used 7.2 vCPU-hours.", "These runs were for 3 cuts of its faces together."]}}